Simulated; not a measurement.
{"formula": "BaPdPu2S4", "space_group": "Cmcm", "property": "Bader charges", "method": {"name": "r²SCAN, with Bader's analysis of the density", "program": "our DFT code", "known_error": "In our tests on over 100 crystals, our DFT code's and VASP's mean charges of an element differed by 0.01 e in the median, and by about 0.3 e at most, in perchlorates, where our DFT code's match a calculation with all the electrons."}, "notes": ["Sites are numbered by element in the order of the structure's list, and are given only where an element's atoms differ by 0.05 e or more.", "A Bader charge is not an oxidation state: in a salt it's usually smaller, and in an alloy it also counts how the atoms share the space.", "Our own script averages the atoms' charges, and gives any maximum of the density on a bond between two like atoms of a non-metal or metalloid to those atoms.", "The remaining notes are on the crystal's structure and ground state.", "A partly filled 5f shell has several states in r²SCAN, and a calculation can end in one that is up to 0.1 eV per atom above the lowest, with another gap and another ranking of the magnetic orders.", "r²SCAN puts the filled 5f levels of plutonium too high and the empty ones too low, so the real gap may be much wider than r²SCAN's. Spin–orbit coupling, which is left out, splits the 5f bands of plutonium, and may change the band gap markedly.", "r²SCAN can choose the wrong magnetic order, or give one to a crystal that really has none."], "caution": "The crystal's structure or ground state is in some doubt; see the notes after the results.", "values": {"mean_charges_e": {"Ba": 1.47, "Pd": -0.1, "Pu": 1.75, "S": -1.22}, "charges_of_unlike_sites_e": {"S1": -1.32, "S2": -1.12, "S3": -1.22}, "mean_basin_volumes_Å3": {"Ba": 26.2, "Pd": 19.5, "Pu": 20.4, "S": 26.8}}, "structure": {"cell": {"a": 4.103, "b": 13.607, "c": 13.874}, "sites": [["Ba", "4c", 0, 0.1134, 0.25], ["Pd", "4c", 0, 0.8431, 0.25], ["Pu", "8f", 0, 0.3676, 0.0657], ["S", "4a", 0, 0, 0], ["S", "4c", 0, 0.4455, 0.25], ["S", "8f", 0, 0.2672, 0.6098]], "relaxed_in": "r²SCAN", "starting_structure": "a calculated one from the Alexandria database"}, "ground_state": {"method": "r²SCAN", "program": "our DFT code", "energy_above_hull_meV_per_atom": null, "magnetic_order": "ferromagnetic"}, "notes_on_the_results": {"notes": ["The remaining notes are on the crystal's structure and ground state.", "The ground state's moments on plutonium are the spins alone, without the orbital moments that spin–orbit coupling brings. The real moments on plutonium, and their order, may be quite different, or they may vanish.", "An order of the f orbitals shifts atoms by up to 0.07 Å, which is averaged out in the structure that is given.", "The f electrons can settle in several states here, and a plain start needn't reach the lowest. So after a first relaxation and search of the magnetic orders, our DFT code searched for it, on coarse settings and with no symmetry imposed. The r²SCAN structure and order were then found again, starting from that search's orbitals, which may have less symmetry than the structure that is given. A lower state may still exist, as in a larger cell. The crystal isn't compared with competing phases, since their orbitals weren't searched in that way. The ground state wasn't run with spin–orbit coupling, since such a run can't be started from chosen orbitals here."]}, "run_times": {"this_property": ["Our DFT code, r²SCAN single point with Bader charges (16 atoms, 96 k-points, spin-polarised): 7.9 min on 4 vCPUs (Intel Xeon)."]}}